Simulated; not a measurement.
{"formula": "BaMo3(BO3)4", "space_group": "C2", "property": "relaxed structure and formation energy", "method": {"name": "r²SCAN+U (U = 2.7 eV on Mo)", "program": "our DFT code", "known_error": "On oxides and halides with a U in our tests, it missed measured formation enthalpies by 0.03 eV per atom and volumes by 1% on average. Its competing phases and elements may have used one too. Put on one zero, their energies agreed within 0.13 meV per atom in nine of ten, but about one magnetic run in fifty ended in another state."}, "notes": ["The hull is built from a list of measured and predicted phases of these elements, in the same method. Most of those were relaxed by a learned potential and then loosely by DFT, which in a few left the potential's cell as it was.", "The energies of the metals with a U, and of O₂, F₂ and Cl₂, each have a shift that is fitted to measured formation enthalpies.", "A label such as Mo1 counts that element's sites, in the structure's order.", "The formation energy is relative to bcc Ba, Mo's fitted energy, α-rhombohedral B and O₂'s fitted energy.", "Our list of phases has no other structure of this formula, so none was compared.", "In r²SCAN+U, our DFT code puts Mo₂O₃, of which our lists have no measured sample, 0.2 eV per Mo below a mixture of Mo and MoO₂, with the metal at its fitted energy. VASP, whose U acts on other orbitals, puts it 0.1 eV above. So the energy of a reaction in which trivalent Mo changes its valence is unsure by a few tenths of an eV per Mo, which can bear on the energy above the hull.", "Its gap is called direct or indirect in the zone of the magnetic cell, which is twice as large as the crystal's primitive cell and folds its bands.", "The gap in r²SCAN+U may be too narrow, but a U on Mo or W can also open a gap in a crystal that is really a metal.", "r²SCAN+U can choose the wrong magnetic order, or give one to a crystal that really has none.", "With a U, an order of the d orbitals can distort a crystal far more than it really does."], "caution": "Some of these results are doubtful; see the notes after them.", "structure": {"cell": {"a": 7.881, "b": 9.833, "c": 6.368, "beta": 111.31}, "sites": [["Ba", "2a", 0, 0, 0], ["Mo", "2a", 0, 0.4409, 0], ["Mo", "4c", 0.2229, 0.7763, 0.5573], ["B", "2b", 0, 0.0587, 0.5], ["B", "2b", 0, 0.4984, 0.5], ["B", "4c", 0.2203, 0.7189, 0.0646], ["O", "2b", 0, 0.6378, 0.5], ["O", "2b", 0, 0.9166, 0.5], ["O", "4c", 0.0631, 0.4276, 0.354], ["O", "4c", 0.0894, 0.1226, 0.3826], ["O", "4c", 0.1797, 0.7887, 0.2196], ["O", "4c", 0.182, 0.5832, 0.0175], ["O", "4c", 0.1992, 0.2897, 0.07]], "relaxed_in": "r²SCAN+U (U = 2.7 eV on Mo)", "before_relaxation": {"source": "a calculated one from the Alexandria database", "space_group": "R32", "cell": {"a": 10.015, "c": 8.318}, "sites": [["Ba", "3a", 0, 0, 0], ["Mo", "9d", 0.5551, 0, 0], ["B", "3b", 0, 0, 0.5], ["B", "9e", 0.4416, 0, 0.5], ["O", "9e", 0.5829, 0, 0.5], ["O", "9e", 0.8604, 0, 0.5], ["O", "18f", 0.0231, 0.2201, 0.1975]]}}, "values": {"formation_energy_eV_per_atom": -2.487, "energy_above_hull_meV_per_atom": 66, "band_gap_eV": 0.96, "gap_is_direct": true, "least_direct_gap_eV": 0.96, "density_g_per_cm3": 4.77, "volume_Å3_per_atom": 11.49, "magnetic_order": "antiferromagnetic", "kind_of_order_is_decided_in_this_method": true, "net_moment_μB_per_formula_unit": 0.0, "dimensions_of_bonding": 3, "is_polar": true, "nearest_neighbours_Å": {"B–O": 1.33, "Mo–O": 1.98, "Ba–O": 2.58}, "neighbours": {"Ba": "6 O (2 at 2.58, 2 at 2.62 and 2 at 2.68 Å) [distorted BaO₆ trigonal prism; 6 more O at 3.20 to 3.30 Å]", "Mo1": "6 O (2 at 1.98, 2 at 2.09 and 2 at 2.13 Å) [MoO₆ octahedron, angles 82 to 96°]", "Mo2": "6 O at 2.05 to 2.23 Å [MoO₆ octahedron, angles 78 to 97°]", "B1, B2 and B3": "3 O at 1.33 to 1.42 Å", "O1, O2, O3 and O7": "1 B at 1.37 to 1.42 Å and 2 Mo at 2.09 to 2.23 Å", "O4, O5 and O6": "1 B at 1.33 to 1.38 Å, 1 Mo at 1.98 to 2.05 Å (B–O–Mo 136 to 143°) and 1 Ba at 2.58 to 2.68 Å"}, "shortest_distances_of_other_pairs_Å": {"Mo–Mo": 3.3, "Ba–Mo": 3.95}, "lowest_mixture_of_other_formulas": [{"formula": "MoBO3", "space_group": "R-3c", "share_of_atoms": 0.667, "formation_energy_eV_per_atom": -2.383, "structure_is_by_analogy": true}, {"formula": "BaB2O4", "space_group": "P2_1/c", "share_of_atoms": 0.233, "formation_energy_eV_per_atom": -2.987, "structure_is_from": "our own calculations"}, {"formula": "BaMoO4", "space_group": "I4_1/a", "share_of_atoms": 0.1, "formation_energy_eV_per_atom": -2.666, "structure_is_from": "the Materials Project"}], "energy_above_that_mixture_meV_per_atom": 66}, "notes_on_the_results": {"notes": ["DFT reaches this structure both by itself and after a learned potential has taken the relaxation's first steps. No distortion of lower symmetry was looked for, except any that an order of spins or orbitals brings, so the crystal may be unstable against one.", "The crystal's relaxation began in space group R32 with 20 atoms in the primitive cell, and didn't keep that symmetry.", "Through its 6 O, Ba shares corners with 6 Mo and 6 B. Through its 6 O, each Mo shares edges with 2 Mo, and corners with 2 Ba and 6 B. Through their 3 O, B1 and B3 each share corners with 2 Ba and 4 Mo. Through its 3 O, B2 shares corners with 6 Mo.", "The BaB₂O₄ in the mixture lies 8 meV per atom below a measured form, which is in space group R3c (COD 2015570).", "Against the structure on which the magnetic orders were first compared, the lowest one's relaxation shifts atoms by up to 0.11 Å.", "Occupations of the d shells' natural orbitals, out of 1 for each spin, with U = 2.7 eV on Mo: Mo1, majority 0.98 × 2, 0.35, 0.31, 0.27 and minority 0.31, 0.29, 0.19, 0.14 × 2; Mo2, majority 0.99, 0.98 × 2, 0.28, 0.26 and minority 0.25, 0.23, 0.09 × 2, 0.08.", "The electrons with a U may settle in several states, and this is the lowest that a search found in this cell. The orbitals with a U have less symmetry than the starting structure, and the atoms were free to follow.", "A U works against bonds between atoms of Mo or W, and favours moments in their place. In our tests the U stretched the Mo–Mo pairs of four halides 0.6 to 0.7 Å beyond their measured lengths, which r²SCAN alone missed by 0.2 to 0.3. It stretched two other crystals' by 0.2, and left several as they were. In this crystal, atoms of Mo or W have moments, and their polyhedra share edges or faces. Not all such neighbours really bond. But if these do, their moments, their couplings and the gap may be false, and a form with shorter bonds may be more stable. An oxide may also seem much more stable than it is: of 36 with such moments, the U lowered the energy above the hull in 28, and by over 100 meV per atom in 11."]}, "run_times": {"relaxation_and_ground_state": ["The learned potential PET-MAD, first guess at the structure, which DFT may not use (20 atoms): 14 s on 4 vCPUs (Intel Xeon).", "Our DFT code, r²SCAN+U single point, 2 runs (20 atoms, 54 k-points, spin-polarised): 24 to 30 s each on 4 vCPUs (AMD EPYC).", "Our DFT code, r²SCAN+U single point (40 atoms, 72 k-points, spin-polarised, light settings): 41 s on 16 vCPUs (AMD EPYC).", "Our DFT code, r²SCAN+U search for the lowest filling of the orbitals, 4 runs (spin-polarised, light settings): from 32 s (40 atoms, 9 k-points) to 1.9 min (20 atoms, 3×3×3 k-mesh) on 4 vCPUs (AMD EPYC), summing to 5.0 min.", "Our DFT code, r²SCAN+U single point, 9 runs: from 17 s (20 atoms, 40 k-points, spin-polarised) to 47 s (20 atoms, 54 k-points, spin-polarised) on 4 vCPUs (AMD EPYC), summing to 3.9 min.", "Our DFT code, r²SCAN+U single point, 15 runs (spin-polarised): from 17 s (20 atoms, 144 k-points, light settings) to 2.3 min (40 atoms, 96 k-points) on 16 vCPUs (AMD EPYC), summing to 15 min.", "Our DFT code, r²SCAN+U relaxation, 7 runs (spin-polarised): from 20 s (20 atoms, 80 k-points, 6 steps) to 2.7 min (40 atoms, 45 k-points, 8 steps) on 16 vCPUs (AMD EPYC), summing to 12 min.", "Our DFT code, r²SCAN+U single point with band energies, 2 runs (40 atoms, 96 k-points, spin-polarised): 77 s (bands at 26 k-points) and 2.3 min (bands at 116 k-points) on 16 vCPUs (AMD EPYC).", "Together these used 9.1 vCPU-hours."]}}